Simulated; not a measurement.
{"molecule": "GeCl4(NHMe2)", "what": "The cross section and rate for the ionisation of tetrachloro(dimethylamine)germanium by electrons, with its polarisability, in the gas", "formula": "C2H7Cl4GeN", "ligands": {"NHMe2": "dimethylamine"}, "about": "Each species is calculated as one molecule in vacuum, in its lowest form found. Molecules are chosen to fill series, and some have never been made.", "series": ["The ions of MCl4(NHMe2), in the gas", "The ions of GeCl4L (L neutral), in the gas"], "method": {"structure": "The lowest form found of the neutral, a singlet, from starts that the learned potential OrbMol-v2 proposed. It was relaxed in ωB97X-D3(BJ), in PySCF.", "cross_section": "The binary-encounter-Bethe (BEB) model of Kim and Rudd (Phys. Rev. A 50, 3954), a formula with no fitted constant, on the binding and kinetic energies of Hartree–Fock orbitals from PySCF 2.15.1. Those are in def2-TZVP. The level with the largest share (94%) of the orbital that ωB97X-D3(BJ)'s ion lacks is moved to ωB97M-V's vertical ionisation energy, as is any that lies above that, and the others keep Hartree–Fock's energies, which are often too deep. The rates depend strongly on those levels, so they're rougher than the peak. It's the total over all the ions that a collision gives, but leaves out excitation followed by autoionisation. Orbitals of like energies are listed together. Atoms beyond Ne have that basis uncontracted, and SBKJC core potentials, after Huo and Kim (Chem. Phys. Lett. 319, 576). Ionisation from those cores is left out.", "on_G₀W₀'s_levels": "The same sum, on ωB97X-D3(BJ)'s orbitals in that basis, with their binding energies from PySCF's G₀W₀ (density-fitted, by analytic continuation), and with no level moved. Each estimates a band of the photoelectron spectrum, without spin–orbit coupling, though beyond about 20 eV a real band often breaks up into satellites. Levels that DFT puts deeper than 40 eV only keep DFT's energies, and are marked so. A level's make-up is Löwdin's, in the free atoms' orbitals.", "dipole_and_polarisability": "ωB97M-V without its VV10 term, in PySCF, with all electrons in x2c-TZVPPall and diffuse functions. The polarisability is the electronic part alone, from the dipole in small static fields."}, "checks_against_measurements": ["On 13 measured peak cross sections of main-group molecules (etchants, CO2 and halides of Si, Ga, Ge and Sn), BEB on Hartree–Fock's levels is off by a mean of 1.54 Å² (20.6%), and it misses the limits that were set beforehand (20% in values, 50% in their differences, and 85% of those with the right sign). Its mean signed error is -9.8%, and its largest is 3.71 Å². Its differences between related molecules are 38% off, and 10 of the 11 that are clearly not zero have the right sign. On those 13, BEB on G₀W₀'s levels is off by 22.7%, and misses the limits too. On 7 more (alcohols, oxides of nitrogen and C2H2), which are too few to judge, the two are off by 12.5% and 20.6%, or 16.1% and 19.5% with a rough value for SiMe4.", "The rates, and the cross sections away from the peak, aren't checked.", "On 240 measured photoelectron bands up to 20 eV, of 50 small closed-shell molecules with no metal (matched in order), G₀W₀ is off by a mean of 0.24 eV (1.6%) and at most 1.0 eV, which passes the limit of 3% that was set beforehand. On 58 measured first bands of closed shells, many with heavy atoms, G₀W₀ is off by a mean of 0.15 eV (1.3%) and at most 0.5 eV, which passes the limit of 3% that was set beforehand. Radicals' aren't checked.", "On 16 measured polarisabilities (of hydrides, halides, three metallocenes and OsO4), ωB97M-V is off by a mean of 0.31 Å³ (3.6%), which passes the limit of 6% that was set beforehand, as do its trends. It had no case like this one, so this counts as unchecked."], "vertical_ionisation_energy_eV": {"ωB97M-V": 10.5, "PBE0-D3(BJ)": 10.15, "r²SCAN-D4": 9.84, "B2GP-PLYP-D3(BJ)": 10.47}, "Hartree–Fock_orbitals_[binding_eV,kinetic_eV,electrons]": [[11.5, 24.9, 4, "moved to the ionisation energy"], [12.0, 31.1, 2], [12.3, 31.4, 2], [12.6, 24.4, 2], [13.1, 23.4, 6], [13.3, 22.6, 2], [14.6, 25.6, 2], [15.0, 24.0, 4], [15.3, 31.0, 2], [15.9, 27.0, 4], [17.6, 34.6, 2], [18.1, 23.1, 2], [19.5, 28.3, 2], [20.1, 25.1, 2], [25.0, 37.2, 2], [27.0, 37.1, 2], [28.6, 15.0, 2], [29.7, 14.5, 4], [30.7, 12.9, 2], [34.8, 46.2, 2], [307.1, 435.9, 4], [425.7, 601.9, 2]], "BEB_cross_section_Å²": {"12 eV": 0.412, "15 eV": 2.54, "20 eV": 7.73, "30 eV": 15.2, "50 eV": 21.4, "70 eV": 22.7, "100 eV": 21.9, "200 eV": 17.1, "500 eV": 9.9, "1000 eV": 5.96}, "its_peak": {"eV": 72, "Å²": 22.7}, "BEB_rate_coefficient_for_Maxwellian_electrons_m³_per_s": {"kT = 2 eV": {"value": 3.7e-16, "with_the_methods'_highest_and_lowest_ionisation_energies": [3.7e-16, 4.8e-16]}, "kT = 3 eV": {"value": 3.6e-15, "with_the_methods'_highest_and_lowest_ionisation_energies": [3.6e-15, 4.2e-15]}, "kT = 5 eV": {"value": 2.7e-14, "with_the_methods'_highest_and_lowest_ionisation_energies": [2.7e-14, 2.9e-14]}, "kT = 10 eV": {"value": 1.5e-13, "with_the_methods'_highest_and_lowest_ionisation_energies": [1.5e-13, 1.6e-13]}}, "on_G₀W₀'s_levels": {"G₀W₀_levels_[binding_eV,kinetic_eV,electrons,make-up]": [[10.8, 25.2, 4, "99% Cl 3p"], [11.2, 34.5, 2, "58% Cl 3p, 27% N 2p"], [11.4, 29.8, 2, "80% Cl 3p"], [11.7, 24.7, 2, "98% Cl 3p"], [12.2, 23.3, 8, "97% Cl 3p"], [13.6, 25.6, 2, "44% Cl 3p"], [14.2, 27.0, 6, "42% Cl 3p, 24% C 2p"], [14.8, 25.9, 2, "31% Cl 3p, 27% C 2p"], [15.1, 27.0, 2, "54% C 2p, 33% H 1s"], [16.4, 35.7, 2, "44% C 2p, 31% N 2p"], [16.8, 24.2, 2, "35% C 2p"], [18.0, 31.0, 2, "28% C 2p, 26% N 2p"], [18.3, 22.1, 2, "24% N 2p, 24% Cl 3p"], [22.4, 37.9, 2, "35% H 1s, 28% C 2s"], [24.0, 15.1, 2, "89% Cl 3s"], [24.0, 38.3, 2, "47% C 2s, 30% H 1s"], [25.0, 14.6, 4, "84% Cl 3s"], [25.9, 12.9, 2, "73% Cl 3s"], [30.0, 46.7, 2, "47% N 2s"], [281.1, 435.5, 4, "99% C 1s", "DFT's"], [394.4, 601.4, 2, "100% N 1s", "DFT's"]], "BEB_cross_section_Å²": {"12 eV": 0.482, "15 eV": 3.51, "20 eV": 9.51, "30 eV": 17.8, "50 eV": 24.4, "70 eV": 25.5, "100 eV": 24.4, "200 eV": 18.9, "500 eV": 10.8, "1000 eV": 6.48}, "its_peak": {"eV": 70, "Å²": 25.5}, "BEB_rate_coefficient_for_Maxwellian_electrons_m³_per_s": {"kT = 2 eV": 4.8e-16, "kT = 3 eV": 4.6e-15, "kT = 5 eV": 3.3e-14, "kT = 10 eV": 1.8e-13}, "agreement": "Its first level, at 10.73 eV, is 2% above ωB97M-V's vertical ionisation energy without its spin–orbit shift. Its peak is 12% above that on Hartree–Fock's levels, and its rate at kT = 3 eV is 27% above theirs."}, "in_ωB97M-V": {"dipole_moment_D": 6.35, "mean_polarisability_Å³": 18.0}, "atoms_in_ωB97X-D3(BJ)_Å": "Ge 0.000 0.000 0.000; Cl 1.679 1.207 -0.697; Cl 1.132 -1.822 0.240; Cl -1.215 0.379 -1.744; Cl -0.282 1.073 1.852; C -2.016 -2.404 -0.158; N -1.726 -1.222 0.681; C -2.968 -0.461 0.929; H -2.790 -3.028 0.316; H -2.378 -2.060 -1.134; H -1.105 -2.995 -0.300; H -1.361 -1.544 1.575; H -3.733 -1.115 1.378; H -3.340 -0.078 -0.030; H -2.765 0.380 1.599", "run_times": ["ωB97X-D3(BJ) relaxations of a neutral species, with its vibrations, and its single points in four functionals and with spin–orbit coupling, and its ions at that structure, its Hartree–Fock orbitals and its dipole in small fields, in PySCF (15 atoms): 1,293 s on 8 vCPUs (Intel Xeon).", "ωB97X-D3(BJ) single points of a neutral and its cation, with the neutral's Hartree–Fock orbitals and G0W0 levels, in PySCF (15 atoms): 171 s on 8 vCPUs (AMD EPYC)."]}